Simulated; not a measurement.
{"formula": "RaSi6N8", "space_group": "Imm2", "property": "refractive index and optical absorption", "method": {"name": "r²SCAN by independent particles, moved to HSE06's gap, without excitons, local fields, phonons or spin–orbit coupling", "program": "dft", "known_error": "In our tests on 54 crystals with direct gaps over 1.2 eV, it missed the refractive index measured below the gap by 3% on average, while Abbe numbers were about a quarter too high, and absorption near the edge was often only half the measured."}, "notes": ["Coordinates of k are in the reciprocal axes of the conventional cell.", "The remaining notes are on the crystal's structure and ground state.", "Nearly all the compounds of Ra from which the hull is built are copies of like elements' compounds, so a missing competing phase is likelier than usual.", "The gap in r²SCAN is typically 20 to 30% too narrow, by our tests."], "values": {"refractive_index_at_long_wavelengths": 2.06, "electronic_permittivity": 4.25, "refractive_index_at_589_nm": 2.1, "refractive_index_at_589_nm_by_polarisation": {"along a": 2.08, "along b": 2.1, "along c": 2.12}, "birefringence_at_long_wavelengths": 0.035, "birefringence_at_589_nm": 0.04, "abbe_number": 38, "onset_of_direct_absorption_at_1_per_μm_eV": 4.95, "onset_above_band_gap_eV": 0.38, "onset_of_direct_absorption_at_10_per_μm_eV": 5.64, "direct_absorption_at_589_nm_per_μm": 0, "efficiency_of_an_ideal_solar_cell_0.5_μm_thick_by_direct_absorption_percent": 0.0}, "structure": {"cell": {"a": 7.979, "b": 9.4, "c": 4.855}, "sites": [["Ra", "2a", 0, 0, 0], ["Si", "4d", 0, 0.3706, 0.515], ["Si", "8e", 0.1998, 0.3389, 1.0114], ["N", "4c", 0.2194, 0, 0.4601], ["N", "4d", 0, 0.3179, 0.8597], ["N", "8e", 0.1782, 0.296, 0.3614]], "relaxed_in": "r²SCAN", "starting_structure": "a guess, made by putting other elements into another crystal's structure, with its cell estimated from like compounds, by learned potentials and a fit to DFT's volumes"}, "ground_state": {"method": "r²SCAN", "program": "dft", "energy_above_hull_meV_per_atom": 0, "magnetic_order": "none"}, "notes_on_the_results": {"notes": ["Every transition is moved up by 0.75 eV, which makes the least direct gap 4.95 eV, as in HSE06. The band gap in HSE06 is 4.57 eV, and without phonons nothing is absorbed between the two.", "The transition across r²SCAN's least direct gap, at the zone-boundary point k = (0.5, 0, 0.5), is weak: its Kane energy 2|p|²/m is 0.24 eV, as a mean over polarisations (0.07 along a, 0.00 along b and 0.64 along c). The first transition at that point whose mean Kane energy is 1 eV or more lies 1.51 eV higher.", "Some polarisation reaches 1 per μm at 4.95 eV, and at 5.24 eV all of them do, a spread of 0.29 eV. By axis, it is first reached at 4.95 eV along a, 5.24 eV along b and 4.95 eV along c.", "Up to 12 eV, the mean ε₂, smoothed by 0.1 eV, has peaks of 0.55 at 5.2 eV and 5.7 at 9.6 eV.", "The onsets share the error of HSE06's gap. In our tests on crystals other than halides to which it gave 4 to 6 eV, HSE06 missed 14 measured band gaps by 0.4 eV on average, nearly always too narrow, and 28 edges of absorption by as much, either way."]}, "run_times": {"this_property": ["HSE06 single point with band energies (15 atoms, 32 k-points, bands at 2 k-points): 14 s on 16 vCPUs (AMD EPYC).", "r²SCAN single point with independent-particle optics, 2 runs (15 atoms, 96 k-points): 18 s (1 k-point for the optics, 30 empty bands) and 9.3 min (47 empty bands, k·p interpolation between the k-points) on 4 vCPUs (Intel Xeon).", "Together these used 42 vCPU-minutes."]}}